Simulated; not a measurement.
{"formula": "Sc4Au3Al", "space_group": "R-3m", "property": "optical response and colour of a metal", "method": {"name": "r²SCAN", "program": "dft", "known_error": "In our tests on 21 metals, its reflectance near 633 nm missed the measured one by 4 percentage points in the median, but by 19 to 28 in copper, TiN and AuAl₂, and in an earlier test by 38 in VN."}, "notes": ["The spectrum is that of independent particles, without local fields or spin–orbit coupling. The free electrons' damping isn't calculated, but taken as 0.1 eV. The transitions between bands are smeared by 0.1 eV, and their lifetimes, which would smooth peaks and dips, are left out.", "A reflectance is a flat surface's at normal incidence, and the colour is that of its mirror reflection in daylight. They and ε are means over polarisations. The film is free-standing and has that mean ε, and the sunlight is AM1.5G. The sphere is far smaller than the wavelength, and a value for a range is a mean over photon energy.", "r²SCAN puts the filled d bands of Au too high, so any transitions from them begin too low, in a true metal by some tenths of an eV.", "The lowest plasmon is taken as the first energy at which ε₁ rises through zero with an ε₂ under 2, or under 5 if that zero is sharp. The strongest peak of energy loss can lie far higher. Over 8 eV ε₁ often grazes zero, so the plasmon can be many eV wide, and another zero could have counted. Its energy hasn't been tested against measurement."], "structure": {"cell": {"a": 4.77, "c": 23.688}, "sites": [["Sc", "6c", 0, 0, 0.1205], ["Sc", "6c", 0, 0, 0.3732], ["Au", "3a", 0, 0, 0], ["Au", "6c", 0, 0, 0.2379], ["Al", "3b", 0, 0, 0.5]], "relaxed_in": "r²SCAN", "starting_structure": "a calculated one from the Alexandria database"}, "values": {"unscreened_plasma_energy_of_free_electrons_eV": 3.72, "least_unscreened_plasma_energy_over_polarisations_eV": 2.84, "polarisation_of_plasmon_and_onset": "across c", "lowest_plasmon_eV": 12.58, "interband_onset_eV": null, "reflectance_percent": {"450 nm": 43, "550 nm": 44, "633 nm": 46, "650 nm": 45}, "permittivity_at_633_nm": {"ε1": 1.7, "ε2": 14}, "interband_ε2": {"0.5 eV": 63, "0.75 eV": 41, "1 eV": 23, "1.25 eV": 17, "1.5 eV": 14, "2 eV": 14, "3 eV": 11, "5 eV": 7.4}, "colour_CIELAB": {"L*": 73, "a*": 1, "b*": 2, "C*": 2}, "sunlight_absorbed_by_an_opaque_piece_percent": 46, "daylight_through_a_10_nm_film_percent": 34, "width_of_hyperbolic_range_eV": 0.0, "absorption_of_a_small_sphere_in_water_um2_per_um3": {"400 to 700 nm": 19, "700 to 1350 nm": 8.8}, "mean_interband_ε2_from_800_to_2500_nm": 28}, "ground_state": {"method": "r²SCAN", "program": "dft", "energy_above_hull_meV_per_atom": 25, "magnetic_order": "none"}, "notes_on_the_results": {"notes": ["The free electrons' plasma energy is 3.72 eV (4.1 across c and 2.8 along c). The plasmon is given for light polarised across c, where the crystal conducts best. That polarisation's ε₁ first rises through zero at 1.67 eV, but with an ε₂ of 11 that is too damped to count as a plasmon. The lowest zero that is sharp, or has little loss, is the plasmon at 12.58 eV.", "Up to 8 eV, the mean ε₂ of the transitions between bands has a local peak of 11 at 5.7 eV. For light polarised across c, the ε₂ of the transitions between bands is already over 1 at 0.3 eV, the lowest energy that is looked at, so no onset is given. A clear window, in which it stays under 1 just above the plasmon, is looked for only where the plasmon lies under 5 eV.", "Between 0.5 and 5 eV, a small sphere of it in water absorbs with its most prominent peak at 4.56 eV, where its cross-section for each volume is 46 μm² per μm³ and ε is 1.0 + 6.9i for the polarisation that absorbs most. The sphere's plasmon needs ε₁ near −3.5 and a small ε₂.", "From 0.50 eV to 0.76 eV, ε₁ is negative for one polarisation and positive for another, and that is the widest of several such stretches. But to count as hyperbolic it has to be larger in size than ε₂ in both, and no such range is 0.05 eV wide. Within that stretch it comes nearest at 0.64 eV, where ε is −53 + 48i across c and 11 + 58i along c."]}, "run_times": {"this_property": ["r²SCAN single point with independent-particle optics (8 atoms, 500 k-points, 119 bands, k·p interpolation between the k-points): 81 s on 4 vCPUs (AMD EPYC)."]}}